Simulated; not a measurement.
{"formula": "LiPb2BrCl4", "space_group": "C2/m", "property": "refractive index and optical absorption", "method": {"name": "r²SCAN with spin–orbit coupling, by independent particles, with the shift that would give HSE06's gap without the coupling, and without excitons, local fields or phonons", "program": "dft", "known_error": "In our tests it missed 15 measured gaps of compounds of Tl, Pb or Bi by 0.4 eV on average, mostly too low, and eight refractive indices were 4% too high."}, "notes": ["Each transition is smeared by 0.1 eV, which limits how well an onset is placed.", "In our tests on five halides of Tl or Pb, HSE06's gap with the coupling was 0.4 to 1.0 eV narrower than the measured one.", "The remaining notes are on the crystal's structure and ground state.", "Without spin–orbit coupling, the gap in r²SCAN+rVV10 of a halide of Tl or Pb is typically about 10% too narrow.", "With spin–orbit coupling a gap in r²SCAN+rVV10 is usually too narrow, so it needn't be nearer the real one than the gap without."], "values": {"refractive_index_at_long_wavelengths": 2.22, "electronic_permittivity": 4.94, "refractive_index_at_589_nm": 2.34, "refractive_index_at_589_nm_by_polarisation": {"at 24° from c": 2.18, "along b": 2.41, "at 47° from a": 2.43}, "birefringence_at_long_wavelengths": 0.192, "birefringence_at_589_nm": 0.249, "abbe_number": 13, "onset_of_direct_absorption_at_1_per_μm_eV": 3.37, "onset_above_band_gap_eV": 0.07, "onset_of_direct_absorption_at_10_per_μm_eV": 3.69, "direct_absorption_at_589_nm_per_μm": 0, "efficiency_of_an_ideal_solar_cell_0.5_μm_thick_by_direct_absorption_percent": 1.8}, "structure": {"cell": {"a": 12.341, "b": 4.041, "c": 8.676, "beta": 113.65}, "sites": [["Li", "2a", 0, 0, 0], ["Pb", "4i", 0.1886, 0, 0.7237], ["Br", "2d", 0, 0.5, 0.5], ["Cl", "4i", 0.1573, 0, 0.3024], ["Cl", "4i", 0.3799, 0, 0.0577]], "relaxed_in": "r²SCAN+rVV10", "starting_structure": "a calculated one from the Alexandria database"}, "ground_state": {"method": "r²SCAN+rVV10", "program": "dft", "energy_above_hull_meV_per_atom": 34, "magnetic_order": "none"}, "notes_on_the_results": {"notes": ["Every transition is moved up by 0.42 eV, which without the coupling would make the least direct gap 4.14 eV, as in HSE06. The coupling narrows r²SCAN's least direct gap by 0.79 eV, to 2.94 eV, which the shift makes 3.35 eV. It narrows r²SCAN's band gap by 0.76 eV, and the same change turns the 4.07 eV in HSE06 into 3.30 eV.", "Some polarisation reaches 1 per μm at 3.35 eV, and at 3.46 eV all of them do, a spread of 0.11 eV. The first polarisation lies at 44° from a and the last at 24° from c, 87° apart.", "Up to 10 eV, the mean ε₂, smoothed by 0.1 eV, has a peak of 8.1 at 5.9 eV.", "Without the coupling, by the same functional and shift, absorption would reach 1 per μm at 4.21 eV, which is 0.14 eV above its band gap of 4.07 eV; the spread between polarisations would be 0.21 eV; the index at 589 nm would be 2.25; the Abbe number would be 18.2; a film's efficiency would be 0.0%."]}, "run_times": {"this_property": ["r²SCAN single point, 2 runs (8 atoms): 5 s (54 k-points) and 11 s (216 k-points) on 4 vCPUs (Intel Xeon).", "r²SCAN single point with band energies, 2 runs (8 atoms, 54 k-points): 7 s (bands at 28 k-points) and 11 s (bands at 106 k-points) on 4 vCPUs (Intel Xeon).", "HSE06 single point with band energies (8 atoms, 30 k-points, bands at 7 k-points): 8 s on 16 vCPUs (AMD EPYC).", "r²SCAN+SOC single point with band energies (8 atoms, 54 k-points, with a search for the band edges over many further k-points): 5 s on 16 vCPUs (AMD EPYC).", "r²SCAN+SOC single point with independent-particle optics (8 atoms, 108 k-points, 2,916-point k-mesh for the optics, 140 bands): 8.0 min on 16 vCPUs (Intel Xeon).", "r²SCAN single point with independent-particle optics (8 atoms, 108 k-points, 2,916-point k-mesh for the optics, 70 bands): 42 s on 16 vCPUs (Intel Xeon).", "r²SCAN single point with independent-particle optics (8 atoms, 108 k-points, 70 bands, k·p interpolation between the k-points): 48 s on 4 vCPUs (Intel Xeon).", "Together these used 2.5 vCPU-hours."]}}